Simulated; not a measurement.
{"formula": "TaVMn", "space_group": "Imma", "property": "magnetic ground state among collinear orders", "method": {"name": "r²SCAN", "program": "dft", "known_error": "On metals of V to Ni other than oxides and halides in our tests, it told rightly whether a magnet has a net moment or is an antiferromagnet in 82 of 96, made strong magnets' net moments 14% too large on average, and gave moments to 13 of 22 that have no magnetic order. Its competing phases and elements may have used any of our builds. Put on one zero, their energies agreed within 0.13 meV per atom in nine of ten, but about one magnetic run in fifty ended in another state."}, "notes": ["The moments are spins alone, and a site's is that within a sphere whose radius is about 0.4 of its atom's shortest bond.", "The values with spin–orbit coupling rest on a further run, with no atom moved and the spins started along c. All the others leave it out.", "Plain r²SCAN's moments in the antiferromagnetic metals that we tested were about right where the measured ones are large, but 1 to 2 μB too high where those are about 2 μB or less. Plain r²SCAN also gives moments, small or large, to many metals that have no magnetic order."], "caution": "Some of these results are doubtful; see the notes after them.", "values": {"magnetic_order": "antiferromagnetic", "kind_of_order_is_decided_in_this_method": true, "net_moment_μB_per_formula_unit": 0.0, "site_moments_μB": {"Ta": [0.09, -0.09], "V": [0.84, -0.84, 0.0], "Mn": [1.91, -1.91]}, "with_spin_orbit": {"sizes_of_spin_moments_μB": {"V": {"from": 0.0, "to": 0.84}, "Mn": 1.9}}, "without_it_on_the_same_k_points": {"sizes_of_spin_moments_μB": {"V": {"from": 0.0, "to": 0.84}, "Mn": 1.91}}, "list_of_orders": [{"order": "the ground state's order (spins opposed in all of the Mn–V pairs at 2.46 Å, none of the Mn–Mn pairs at 2.51 Å, half at 4.25 Å, half of the V–V pairs at 4.93 Å and all at 4.95 Å)", "energy_meV_per_magnetic_atom": -12.4}, {"order": "spins opposed in all of the Mn–V pairs at 2.46 Å, none of the Mn–Mn pairs at 2.51 Å, 1/4 at 4.25 Å, 1/5 of the V–V pairs at 4.93 Å and half at 4.95 Å (0.7 μB on only 3/4 of the V)", "energy_meV_per_magnetic_atom": -4.2}, {"order": "spins opposed in all of the Mn–V pairs at 2.46 Å, none of the Mn–Mn pairs at 2.51 Å, half at 4.25 Å and all of the V–V pairs at 4.95 Å", "energy_meV_per_magnetic_atom": -3.4}, {"order": "parallel spins on Mn with V opposed (0.7 μB on V)", "energy_meV_per_magnetic_atom": 0}]}, "structure": {"cell": {"a": 4.933, "b": 5.023, "c": 6.89}, "sites": [["Ta", "4e", 0, 0.25, 0.6269], ["V", "4c", 0.25, 0.25, 0.25], ["Mn", "4a", 0, 0, 0]], "relaxed_in": "r²SCAN", "starting_structure": "a calculated one from the Alexandria database"}, "ground_state": {"method": "r²SCAN", "program": "dft", "energy_above_hull_meV_per_atom": 5}, "notes_on_the_results": {"notes": ["By their coarse meshes of k-points, the list's energies can be several meV off.", "Spins are opposed in all of the Mn–V pairs at 2.46 Å and in none of the Mn–Mn pairs at 2.51 Å.", "This is the lowest state found from 18 collinear starts. The list's distances and energies, per magnetic atom, are from rougher runs with fewer k-points, on the structure relaxed from parallel spins. With the two compared states relaxed and with the full k-points, this state lies 14.3 meV per magnetic atom below the state whose large Mn spins are parallel. The list leaves out further states, from +1.9 up. The atoms that count as magnetic here are half of the V and all of the Mn.", "In its magnetic order, a distortion strains the crystal by up to 0.3%, which is averaged out in the structure that is given."]}}